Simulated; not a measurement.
{"formula": "Sc3AgGa5", "space_group": "P-62m", "property": "phonon-limited electrical resistivity", "method": {"name": "Harmonic phonons and their coupling to the electrons by linear response in r²SCAN, without spin–orbit coupling, and then the Boltzmann equation, whose result our own script scales to the converged plasma energy", "program": "dft", "known_error": "In our tests it gave 0.35 to 1.6 times the measured resistivities of 37 compounds, and typically 0.85 times."}, "notes": ["The mesh of phonons stands for a supercell 12 Å wide. The electrons' smearing of 0.4 eV, with which the phonons were calculated, can hide a weak charge-density wave. For the sums over the Fermi surface, the phonons and their coupling were interpolated onto a much denser mesh.", "The resistivity that is given without an axis is the inverse of the conductivity's mean over directions, the mean free path is a mean too, and the plasma energy a root mean square.", "In our tests on 20 superconductors, λ in r²SCAN was typically 1.5 times the value inferred from experiment."], "caution": "Some of these results are doubtful; see the notes after them.", "structure": {"cell": {"a": 6.668, "c": 4.158}, "sites": [["Sc", "3f", 0.4294, 0, 0], ["Ag", "1a", 0, 0, 0], ["Ga", "2d", "1/3", "2/3", 0.5], ["Ga", "3g", 0.748, 0, 0.5]], "relaxed_in": "r²SCAN", "starting_structure": "a guess, made by putting other elements into another crystal's structure, and relaxing or resizing it with learned potentials"}, "values": {"resistivity_300K_microohm_cm": 68, "resistivity_by_axis_300K_microohm_cm": {"a": 72, "c": 62}, "resistivity_rise_300K_percent_per_K": 0.36, "resistivity_77K_microohm_cm": 11, "resistivity_of_8nm_wire_along_best_of_three_axes_300K_microohm_cm": 80, "current_weighted_mean_free_path_300K_nm": 3.8, "drude_lifetime_300K_fs": 7.5, "electronic_thermal_conductivity_by_wiedemann_franz_300K_W_per_m_K": 11, "plasma_energy_eV": 3.1, "plasma_energy_by_axis_eV": {"a": 3.2, "c": 3.0}, "root_mean_square_fermi_speed_1e6_m_per_s": 0.34, "states_of_both_spins_at_fermi_level_per_eV_per_atom": 0.57, "electron_phonon_coupling_lambda": 0.83, "transport_electron_phonon_coupling": 0.74, "phonon_energy_below_which_half_of_the_transport_coupling_lies_meV": 15, "phonon_energy_below_which_half_of_the_resistivity_at_77K_lies_meV": 11}, "ground_state": {"method": "r²SCAN", "program": "dft", "energy_above_hull_meV_per_atom": 0, "magnetic_order": "none"}, "notes_on_the_results": {"notes": ["The density of states is averaged over much less than 0.1 eV, and a mean over that range differs from it.", "In μΩ cm, the resistivity is 1207 times the transport coupling, λ_tr, over the square of the plasma energy in eV, times 0.96 for how fully 300 K excites the phonons, and times 0.76 for the rest: the current favours the states that scatter least, and the bands change within kT of the Fermi level. The rise with temperature and the value at 77 K are by Ziman's formula, which at 77 K lay 10 to 80% above the full Boltzmann equation in our tests.", "The wire is a square one along c, the best of three directions at right angles, whose walls scatter every electron diffusely. Wires in other directions may differ: in our two tests on cubic metals, they gave up to 7% more in NiAl, and about twice as much in ReO₃.", "The mean free path isn't scaled to the converged plasma energy, and its convergence with the mesh for the Fermi surface wasn't checked. With an eighth of the points on the mesh for the Fermi surface, the resistivity comes out within 1%, and the wire's differs by 1%. The full mesh's density of states is within 3% of the converged one. The phonons' own mesh wasn't refined. At q = (0, 0, 0.5) and q = (0.5, 0, 0.5) in the reciprocal axes of the cell that is given, where a distortion would double the primitive cell, the phonons are merely interpolated, so an instability there could be missed.", "The Fermi level lies on a narrow peak, where the density of states is 43% above its mean over about 0.2 eV either way. The smeared phonons don't feel that peak, and scattering would wash it out, so λ may be too high."]}, "run_times": {"this_property": ["r²SCAN single point, 2 runs (9 atoms): 9 s (96 k-points) and 26 s (768 k-points) on 4 vCPUs (Intel Xeon).", "r²SCAN relaxation (9 atoms, 324 k-points, 2 steps): 25 s on 4 vCPUs (Intel Xeon).", "r²SCAN DFPT electron–phonon coupling with its ground state, Boltzmann resistivity and Eliashberg equations (9 atoms, 324 k-points, 12-point q-mesh, 6,144-point fine k- and q-mesh): 9.6 min on 60 vCPUs (Intel Xeon).", "Together these used 9.7 vCPU-hours."]}}